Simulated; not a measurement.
{"formula": "Ce2NiS4", "space_group": "P2_1/m", "property": "magnetic ordering temperature, exchange couplings and magnons", "method": {"name": "r²SCAN linear response, with a classical Monte Carlo", "program": "The DFT code and UppASD 6.0.2"}, "notes": ["The spins are turned slightly, with all the electrons free to relax, and the energy is mapped on E = −Σ J e·e over pairs of unit vectors, so a positive J favours parallel spins.", "The response is on a k-mesh of 350 points, with 152 empty bands and a smearing of 0.1 eV.", "The Curie–Weiss temperature is much rougher than an ordering temperature, and can have the wrong sign where couplings compete.", "An element's sites are numbered as they come in the structure.", "The remaining notes are on the crystal's structure and ground state.", "r²SCAN leaves the 4f electron of trivalent Ce at the Fermi level, which can make an insulator a metal. A partly filled 4f shell has several states in r²SCAN, and a calculation can end in one that is up to 0.1 eV per atom above the lowest.", "Without a U, r²SCAN can turn an insulating sulfide or selenide with moments into a metal, as r²SCAN did GaV₄S₈ in our tests, though most such metals had no gap in HSE06 either.", "r²SCAN can give a metal moments that are too large, or that the real one lacks, and can choose the wrong order."], "caution": "Some of these results are doubtful; see the notes after them.", "values": {"curie_temperature_K": null}, "structure": {"cell": {"a": 6.586, "b": 5.767, "c": 7.991, "beta": 107.23}, "sites": [["Ce", "2e", 0.2293, 0.25, 0.4315], ["Ce", "2e", 0.2477, 0.25, 0.9387], ["Ni", "2e", 0.7431, 0.25, 0.8157], ["S", "2e", 0.9198, 0.25, 0.0974], ["S", "2e", 0.9274, 0.25, 0.6184], ["S", "4f", 0.4928, 0.5068, 0.7438]], "relaxed_in": "r²SCAN", "starting_structure": "a calculated one from the Alexandria database"}, "ground_state": {"method": "r²SCAN", "program": "dft", "energy_above_hull_meV_per_atom": 62, "magnetic_order": "ferrimagnetic", "kind_of_order_is_decided_in_this_method": false}, "notes_on_the_results": {"notes": ["Because of the f moments of Ce, none of the figures below is given as a value.", "In this calculation it is a metal. Its spins are Ce1 0.86, Ce2 0.72 and Ni 0.55 μB, with what they induce around them. Spin–orbit coupling is left out, and the functional describes the f moments of Ce badly, so what follows may be far from the truth.", "The chief couplings in meV, each with the first atom's number of such neighbours and how their spins lie: Ce2–Ni −22.3 (1 at 3.17 Å, opposed), −4.8 (2 at 3.48 Å, opposed), −2.9 (1 at 3.68 Å, opposed); Ce1–Ni −2.3 (2 at 3.53 Å, opposed), −2.0 (1 at 3.84 Å, opposed), −6.5 (1 at 5.01 Å, opposed); Ce1–Ce2 +0.6 (1 at 3.97 Å, parallel); Ni–Ni +6.0 (2 at 4.75 Å, parallel). They are chosen by strength, number and nearness, and the strongest left out is Ni–Ni +6.0 (2 at 5.77 Å, parallel).", "All of one atom's couplings add up to: Ce1 +10.2, Ce2 +29.2, Ni +74.3 meV. In such a sum each counts as positive where it favours this order. The model fades them out between 7 and 14 Å, and each sum is of the faded ones, though the chief couplings are given whole. In the model, parallel spins lie 32 meV per spin above this order, with the structure held.", "In the model this order is stable against every small turn, so no spiral, canting or other order lies lower.", "In a classical Monte Carlo (UppASD) it orders at 83 K, against 197 K in mean field. In one direction the order has next to no stiffness, so the Monte Carlo's figure depends much on the shape of the sample that was simulated, and isn't given as a value. The Curie–Weiss temperature is −94 K. In a ferrimagnet the Curie–Weiss temperature describes only the susceptibility far above the transition, and says little about the transition itself.", "Magnons, by UppASD's linear spin-wave theory without anisotropy: their band is 309 meV wide, and the stiffness D of ħω = Dq² is 106 meV Å², the geometric mean of three principal values that run from 9.3 to 810. That is an exchange stiffness A of 0.30 pJ/m. The higher magnons would be broadened by the electrons' spin flips. The model holds these small moments at a fixed size, so its magnons may be far off.", "The remaining notes are on the crystal's structure and ground state.", "The magnetic order is undecided, since the lowest states are too close to rank with confidence."]}, "run_times": {"this_property": ["r²SCAN single point (14 atoms, 48 k-points, spin-polarised, light settings): 8.4 min on 4 vCPUs (Intel Xeon).", "r²SCAN single point with exchange couplings (14 atoms, 350 k-points, spin-polarised): 46 min on 16 vCPUs (AMD EPYC).", "UppASD, classical Heisenberg Monte Carlo temperature scan with the model's ground state and spin waves (6 spins and 710 couplings per cell, supercells of some thousands of spins): 24 s on 16 vCPUs (AMD EPYC).", "Together these used 13 vCPU-hours."]}}